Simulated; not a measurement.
{"formula": "SrCo3(P2O7)2", "space_group": "P2_1/c", "property": "band gap", "method": {"name": "HSE06, without phonons or spin–orbit coupling", "program": "dft", "known_error": "In our tests on 44 magnetic insulators of 3d metals, HSE06 missed the measured gap, mostly an edge of absorption, by 0.7 eV on average, and was usually too wide."}, "notes": ["Excitations within a partly filled d shell can absorb light far below this gap.", "Coordinates of k are in the reciprocal axes of the conventional cell.", "The remaining notes are on the crystal's structure and ground state.", "r²SCAN+U can choose the wrong magnetic order, or give one to a crystal that really has none."], "values": {"band_gap_eV": 4.8, "gap_type": "direct", "valence_top_at": "zone-boundary point k = (0.5, 0, 0)", "conduction_bottom_at": "zone-boundary point k = (0.5, 0, 0)", "least_direct_gap_eV": 4.8, "sizes_of_the_largest_moments_within_atomic_spheres_μB": {"Co": 2.66}}, "structure": {"cell": {"a": 7.483, "b": 7.739, "c": 9.539, "beta": 112.11}, "sites": [["Sr", "2a", 0, 0, 0], ["Co", "2b", 0.5, 0, 0], ["Co", "4e", 0.3137, 0.1257, 0.4731], ["P", "4e", 0.1037, 0.0571, 0.7022], ["P", "4e", 0.3889, 0.704, 0.1941], ["O", "4e", 0.098, 0.5164, 0.8051], ["O", "4e", 0.122, 0.1784, 0.5843], ["O", "4e", 0.1832, 0.629, 0.179], ["O", "4e", 0.2295, 0.1161, 0.8642], ["O", "4e", 0.3438, 0.6242, 0.6125], ["O", "4e", 0.4735, 0.5776, 0.1134], ["O", "4e", 0.5003, 0.711, 0.3646]], "relaxed_in": "r²SCAN+U (U = 2.3 eV on Co)", "starting_structure": "a measured one from the Crystallography Open Database"}, "ground_state": {"method": "r²SCAN+U", "program": "dft", "energy_above_hull_meV_per_atom": 0, "band_gap_eV": 3.62, "magnetic_order": "antiferromagnetic"}, "notes_on_the_results": {"notes": ["The conduction bands are as low at the zone-boundary point k = (0.5, 0, −0.5), to within 0.01 eV."]}, "run_times": {"this_property": ["HSE06 single point with band energies (44 atoms, 12 k-points, bands at 6 k-points, spin-polarised): 2.7 min on 16 vCPUs (AMD EPYC)."]}}